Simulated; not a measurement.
{"formula": "Ca5LaN4", "space_group": "C2/m", "property": "relaxed structure and formation energy", "method": {"name": "r²SCAN", "program": "dft", "known_error": "On compounds other than oxides and halides in our tests, it missed measured formation enthalpies by 0.06 eV per atom and volumes by 1.6% on average. Its competing phases and elements may have used any of our builds. Put on one zero, their energies agreed within 0.13 meV per atom in nine of ten, but about one magnetic run in fifty ended in another state."}, "notes": ["A learned potential took the relaxation's first steps, and DFT finished it. No distortion of lower symmetry was looked for, except any that an order of spins or orbitals brings, so the crystal may be unstable against one.", "A label such as Ca1 counts that element's sites, in the structure's order.", "The formation energy is relative to fcc Ca, double hcp La and N₂ molecules.", "Its gap is called direct or indirect in the zone of the magnetic cell, which is twice as large as the crystal's primitive cell and folds its bands.", "r²SCAN can choose the wrong magnetic order, or give one to a crystal that really has none."], "structure": {"cell": {"a": 15.601, "b": 3.638, "c": 7.39, "beta": 102.11}, "sites": [["Ca", "2a", 0, 0, 0], ["Ca", "4i", 0.3304, 0, 0.6268], ["Ca", "4i", 0.3459, 0, 0.2074], ["La", "2c", 0, 0, 0.5], ["N", "4i", 0.1704, 0, 0.5959], ["N", "4i", 0.4972, 0, 0.7551]], "relaxed_in": "r²SCAN", "before_relaxation": {"source": "a calculated one from the Alexandria database", "space_group": "C2/m", "cell": {"a": 15.688, "b": 3.651, "c": 7.407, "beta": 102.19}, "sites": [["Ca", "2a", 0, 0, 0], ["Ca", "4i", 0.3305, 0, 0.628], ["Ca", "4i", 0.3455, 0, 0.2064], ["La", "2c", 0, 0, 0.5], ["N", "4i", 0.17, 0, 0.5957], ["N", "4i", 0.4975, 0, 0.754]]}}, "values": {"formation_energy_eV_per_atom": -0.98, "cohesive_energy_eV_per_atom": 4.33, "band_gap_eV": 0.14, "gap_is_direct": true, "least_direct_gap_eV": 0.14, "density_g_per_cm3": 3.2, "volume_Å3_per_atom": 20.5, "magnetic_order": "antiferromagnetic", "kind_of_order_is_decided_in_this_method": true, "net_moment_μB_per_formula_unit": 0.0, "dimensions_of_bonding": 3, "is_polar": false, "nearest_neighbours_Å": {"Ca–N": 2.37, "La–N": 2.6}, "neighbours": {"Ca1": "4 N at 2.56 Å [CaN₄ square]", "Ca2": "4 N (2 at 2.45, 1 at 2.46 and 1 at 2.58 Å) [CaN₄, with angles of 94, 96 and 164°]", "Ca3": "3 N (2 at 2.37 and 1 at 2.41 Å) [CaN₃, with angles of 100°]", "La": "6 N (2 at 2.60 and 4 at 2.63 Å) [LaN₆ octahedron]", "N1": "5 Ca (2 at 2.37, 2 at 2.45 and 1 at 2.46 Å) and 1 La at 2.60 Å", "N2": "4 Ca (1 at 2.41, 2 at 2.56 and 1 at 2.58 Å) and 2 La at 2.63 Å"}, "shortest_distances_of_other_pairs_Å": {"Ca–Ca": 3.16, "Ca–La": 3.4, "La–La": 3.64}, "energy_above_hull_meV_per_atom": null}, "notes_on_the_results": {"notes": ["The energy above the hull has no value, since the competing phases weren't searched for spins that no one atom holds, which could lower them too. Nor were the elements, so the formation energy may be too low. The crystal's state without spin lies at least 77 meV per atom above the hull, by our list of measured and predicted phases in the same method, and perhaps much more.", "Through its 4 N, Ca1 shares edges with 2 Ca and 2 La, and corners with 8 Ca (Ca–N–Ca 93 to 97°) and 4 La. Through its 4 N, Ca2 shares edges with 3 Ca and 2 La, and corners with 9 Ca (Ca–N–Ca 96 to 173°) and 1 La. Through its 3 N, Ca3 shares edges with 1 Ca and 2 La, and corners with 9 Ca (Ca–N–Ca 93 to 173°). Through its 6 N, La shares edges with 10 Ca and 2 La, and corners with 6 Ca.", "The spin density's absolute value adds up to 0.66 μB per formula unit, and the moments within atomic spheres, without their signs, to 0.09. Before it's relaxed, this state lies 5.6 meV per atom below the one without spin, and 5.7 on a finer k-mesh. Another pattern of the spins is too close in energy to rank, so the pattern is in doubt, and with it the bands near the Fermi level. DFT often gives a crystal a spread spin that the real one lacks, so that spin, and any gap that it opens, may not be real."]}, "run_times": {"relaxation_and_ground_state": ["The learned potential PET-MAD, first guess at the structure, which DFT may not use (10 atoms): 12 s on 4 vCPUs (AMD EPYC).", "r²SCAN single point, 3 runs (10 atoms): from 27 s (160 k-points, light settings) to 36 s (60 k-points, spin-polarised) on 4 vCPUs (Intel Xeon), summing to 95 s.", "r²SCAN single point, 9 runs: from 9 s (10 atoms, 160 k-points, spin-polarised, light settings) to 37 s (20 atoms, 96 k-points, spin-polarised, light settings) on 16 vCPUs (Intel Xeon), summing to 3.0 min.", "r²SCAN relaxation (10 atoms, 200 k-points, 5 steps): 15 s on 16 vCPUs (Intel Xeon).", "r²SCAN single point, 4 runs (20 atoms, spin-polarised): from 83 s to 3.1 min (both of those: 280 k-points) on 16 vCPUs (Intel Xeon), summing to 8.5 min.", "r²SCAN single point, 17 runs: from 17 s (10 atoms, 80 k-points, light settings) to 73 s (10 atoms, 1,296 k-points) on 4 vCPUs (Intel Xeon), summing to 15 min.", "r²SCAN relaxation (20 atoms, 280 k-points, spin-polarised, 4 steps): 2.5 min on 16 vCPUs (Intel Xeon).", "r²SCAN single point with band energies, 2 runs (20 atoms, 280 k-points, spin-polarised): 2.1 min (bands at 7 k-points) and 4.1 min (bands at 148 k-points) on 16 vCPUs (Intel Xeon).", "Together these used 6.6 vCPU-hours."]}}